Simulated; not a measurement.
{"formula": "TmCr4Al8", "space_group": "I4/mmm", "property": "magnetic ground state among collinear orders", "method": {"name": "r²SCAN", "program": "our DFT code", "known_error": "On metals of V to Ni other than oxides and halides in our tests, it told rightly whether a magnet has a net moment or is an antiferromagnet in 82 of 96, made strong magnets' net moments 14% too large on average, and gave moments to 13 of 22 that have no magnetic order. Its competing phases and elements may have used one too. Put on one zero, their energies agreed within 0.13 meV per atom in nine of ten, but about one magnetic run in fifty ended in another state."}, "notes": ["The moments are spins alone, and a site's is that within a sphere whose radius is about 0.4 of its atom's shortest bond.", "Tm is calculated as trivalent, with its 4f electrons held in the core, so their moment and levels are left out. Its PAW file is pslibrary's, regenerated with an added f projector that was set by agreement with VASP.", "r²SCAN puts the magnetic metals Cr, Fe and Co too low in energy beside many of their compounds, so one that has been made can seem unstable, most of all where that element is among its competing phases.", "r²SCAN can give a metal moments that are too large, or that the real one lacks, and can choose the wrong order."], "caution": "Some of these results are doubtful; see the notes after them.", "values": {"magnetic_order_without_4f_moments": "antiferromagnetic", "kind_of_order_is_decided_in_this_method": true, "net_moment_without_4f_moments_μB_per_formula_unit": 0.0, "site_moments_without_4f_moments_μB": {"Cr": [2.86, -2.86]}, "list_of_orders": [{"order": "the ground state's order (spins opposed in all of the Cr–Cr pairs at 2.59 Å and none at 4.49 Å)", "energy_meV_per_magnetic_atom": -498}, {"order": "spins opposed in all of the Cr–Cr pairs at 2.59 Å and half at 4.49 Å", "energy_meV_per_magnetic_atom": -291}, {"order": "spins opposed in all of the Cr–Cr pairs at 2.59 Å and all at 4.49 Å", "energy_meV_per_magnetic_atom": -214}, {"order": "spins opposed in half of the Cr–Cr pairs at 2.59 Å and half at 4.49 Å", "energy_meV_per_magnetic_atom": -134}, {"order": "parallel spins", "energy_meV_per_magnetic_atom": 0}]}, "structure": {"cell": {"a": 8.976, "c": 5.179}, "sites": [["Tm", "2a", 0, 0, 0], ["Cr", "8f", 0.25, 0.25, 0.25], ["Al", "8i", 0.3479, 0, 0], ["Al", "8j", 0.2754, 0.5, 0]], "relaxed_in": "r²SCAN", "starting_structure": "a calculated one from the Materials Project"}, "ground_state": {"method": "r²SCAN", "program": "our DFT code", "energy_above_hull_meV_per_atom": 2}, "notes_on_the_results": {"notes": ["By their coarse meshes of k-points, the list's energies can be several meV off.", "Spins are opposed in all of the Cr–Cr pairs at 2.59 Å. The spins form alternating (001) layers, 2.6 Å apart.", "This is the lowest state found from 22 collinear starts. The list's distances and energies, per Cr, are from rougher runs with fewer k-points, on one structure close to the final one. With the two compared states relaxed and with the full k-points, this state lies 404 meV per Cr below parallel spins. The list leaves out further states, from +28 up."]}}